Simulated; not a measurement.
{"formula": "Ca10O(PO4)6", "space_group": "P-6", "property": "elastic stiffness", "method": {"name": "r²SCAN, from the stresses under small strains with the atoms relaxed, at 0 K", "program": "dft", "known_error": "In our tests of r²SCAN on semiconductors and insulators without moments, the bulk modulus was typically 6% from the measured one (167 crystals), and the shear modulus 4%, mostly too high (57)."}, "notes": ["The remaining notes are on the crystal's structure and ground state.", "The gap in r²SCAN is typically 20 to 30% too narrow, by our tests."], "caution": "Some of these results are doubtful; see the notes after them.", "values": {"bulk_modulus_GPa": null, "shear_modulus_GPa": null, "young_modulus_GPa": null, "poisson_ratio": null, "elastically_stable": null, "elastic_constants_GPa": null, "density_g_per_cm3": 3.09}, "structure": {"cell": {"a": 9.463, "c": 6.844}, "sites": [["Ca", "2g", 0, 0, 0.2443], ["Ca", "2h", "1/3", "2/3", 0.247], ["Ca", "3j", 0.4413, 0.103, 0], ["Ca", "3k", 0.3953, 0.3407, 0.5], ["P", "3j", 0.0794, 0.7143, 0], ["P", "3k", 0.0226, 0.3029, 0.5], ["O", "1e", "2/3", "1/3", 0], ["O", "3j", 0.0099, 0.83, 0], ["O", "3j", 0.1918, 0.4595, 0], ["O", "3k", 0.0906, 0.8836, 0.5], ["O", "3k", 0.1459, 0.4875, 0.5], ["O", "6l", 0.0242, 0.6049, 0.1831], ["O", "6l", 0.3405, 0.0911, 0.3213]], "relaxed_in": "r²SCAN", "starting_structure": "a calculated one from the Materials Project"}, "ground_state": {"method": "r²SCAN", "program": "dft", "energy_above_hull_meV_per_atom": 3, "magnetic_order": "none"}, "notes_on_the_results": {"notes": ["A strain of about 1% moves atoms by up to 0.56 Å, too far for the stresses to be taken as linear in it, so there are no reliable elastic constants. The crystal is very soft along that motion, or unstable. Atoms of the site O7, counting that element's sites in the structure's order, move furthest, one of them roughly along [121], under the strain ε₁ = −0.2%, ε₂ = −0.8%, ε₄ = +0.8%, ε₅ = −1.3%, ε₆ = −0.9% (x along a and y in the plane of a and b).", "A linear fit to the stresses all the same gives, in GPa, C₁₁ = 112, C₁₂ = 32.1, C₁₃ = 60.8, C₃₃ = 185, C₄₄ = 23.8 (atoms relaxed under strains of about 1%, x along a and y in the plane of a and b). Hill's mean of those gives a bulk modulus of 75.3 GPa and a shear modulus of 33.0 GPa. These numbers may be far off, and don't count as results."]}, "run_times": {"this_property": ["r²SCAN relaxation in a fixed cell for the elastic constants, 4 runs (41 atoms, 45 k-points): from 36 s (6 steps) to 2.8 min (11 steps) on 16 vCPUs (AMD EPYC), summing to 6.4 min."]}}